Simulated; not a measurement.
{"formula": "ZrTiSbAs", "space_group": "P6_3mc", "property": "orbital make-up of the electronic states", "method": {"name": "r²SCAN, with Löwdin's projections of the states", "program": "our DFT code", "known_error": "In our tests on 61 crystals, our DFT code and VASP agreed within 0.05 eV on a centre and 1 point on a share nine times in ten, but another choice of orbitals often changes a share by 10 to 60% of itself, and typically moves a centre by 0.1 eV, or by 0.3 for an early metal's d and 0.7 for a metal's p."}, "notes": ["Our DFT code projects the states on free atoms' orbitals, made orthogonal by Löwdin's method, and our own script averages over energy, so counts and shares are approximate.", "A shell's centre is the mean energy of the middle 80% of its filled states, over all its element's atoms, and its marks are the means around their 10% and 90% points. Its count includes its share of the bonds, so a formally empty shell has one too.", "Energies are from the Fermi level, and states are counted down to −17 eV. A shell may have gaps between its marks, so its centre is a mean and needn't be a level. Weight in a distant band can pull a mark far out, and the centre too.", "Densities of states are of both spins, and are converged to about 5%, except beside narrow peaks and in dips. Those at the Fermi level are averaged over about 0.1 eV, so beside a steep edge they take in its tail.", "The rest of the states lies in shells that aren't named, such as most elements' outer s, or in no orbital, as between the atoms. Most metals' empty p shells aren't projected on, so their neighbours' counts and shares take in part of that weight.", "These states are calculated without spin–orbit coupling, which would split Sb 5p."], "structure": {"cell": {"a": 3.844, "c": 12.972}, "sites": [["Zr", "2b", "1/3", "2/3", 0], ["Ti", "2b", "1/3", "2/3", 0.286], ["Sb", "2b", "1/3", "2/3", 0.6501], ["As", "2a", 0, 0, 0.3837]], "relaxed_in": "r²SCAN", "starting_structure": "a calculated one from the Open Quantum Materials Database"}, "values": {"filled_shells": {"Zr 4d": {"electrons_per_atom": 3.2, "centre_eV": -2.67, "lower_mark_eV": null, "upper_mark_eV": -0.5}, "Ti 3d": {"electrons_per_atom": 3.0, "centre_eV": -2.17, "lower_mark_eV": -5.6, "upper_mark_eV": -0.3}, "Sb 5s": {"electrons_per_atom": 1.6, "centre_eV": -9.77, "lower_mark_eV": -10.5, "upper_mark_eV": -7.8}, "Sb 5p": {"electrons_per_atom": 3.7, "centre_eV": -3.02, "lower_mark_eV": -5.0, "upper_mark_eV": -1.3}, "As 4s": {"electrons_per_atom": 1.5, "centre_eV": -11.93, "lower_mark_eV": -12.5, "upper_mark_eV": -10.4}, "As 4p": {"electrons_per_atom": 3.8, "centre_eV": -3.97, "lower_mark_eV": -5.4, "upper_mark_eV": -2.6}}, "states_at_the_fermi_level_per_eV_per_atom": 0.34, "mean_states_per_eV_per_atom_in_ranges_from_the_fermi_level": {"−1.5 to 0 eV": 0.46, "−0.3 to 0 eV": 0.37, "0 to 0.3 eV": 0.33, "0 to 1.5 eV": 0.93}, "shares_at_the_fermi_level_percent": {"Ti 3d": 56, "Zr 4d": 35, "Sb 5p": 3, "As 4p": 2, "the rest": 4}, "states_at_the_fermi_level_per_eV_per_atom_of_its_element": {"Zr 4d": 0.47, "Ti 3d": 0.75, "Sb 5s": 0.005, "Sb 5p": 0.042, "As 4s": 0.001, "As 4p": 0.025}}, "ground_state": {"method": "r²SCAN", "program": "our DFT code", "energy_above_hull_meV_per_atom": 5, "magnetic_order": "none"}, "notes_on_the_results": {"notes": ["Part of Zr 4d lies far down, among the s bands, which pull its lower mark down to −7.3 eV, so that isn't given as a value.", "Within 1.5 eV of the Fermi level the density of states, per eV and atom and averaged over about 0.1 eV, is highest (1.73) at +1.15 eV. Within 1.5 eV of the Fermi level it is lowest (0.31) at +0.10 eV."]}, "run_times": {"this_property": ["Our DFT code, r²SCAN single point with density of states (8 atoms, 363 k-points, 2,000-point k-mesh for the density of states): 64 s on 4 vCPUs (AMD EPYC)."]}}